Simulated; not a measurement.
{"formula": "K3Ba2NpS6", "space_group": "C2/m", "property": "refractive index and optical absorption", "method": {"name": "r²SCAN+rVV10 by independent particles, moved to HSE06's gap, without excitons, local fields, phonons or spin–orbit coupling", "program": "dft", "known_error": "We have no test on magnets, and in our tests on 54 other crystals with direct gaps over 1.2 eV, it missed the refractive index measured below the gap by 3% on average."}, "notes": ["Spin–orbit coupling, which is left out, splits a partly filled f shell, and may change the gap and this spectrum markedly.", "The onsets share the error of HSE06's gap. We have no test on such magnets, and in our tests on four magnetic dioxides of actinides HSE06 missed the measured gap by 0.3 eV on average.", "The remaining notes are on the crystal's structure and ground state.", "A partly filled 5f shell has several states in r²SCAN, and a calculation can end in one that is up to 0.1 eV per atom above the lowest, with another gap and another ranking of the magnetic orders.", "The ground state's moments on neptunium are the spins alone, without the orbital moments that spin–orbit coupling brings. The real moments on neptunium, and their order, may be quite different, or they may vanish.", "r²SCAN puts the filled 5f levels of neptunium too high and the empty ones too low, so the real gap may be much wider than r²SCAN's.", "r²SCAN+rVV10 can choose the wrong magnetic order, or give one to a crystal that really has none."], "caution": "Some of these results are doubtful; see the notes after them.", "structure": {"cell": {"a": 7.585, "b": 13.115, "c": 7.646, "beta": 109.63}, "sites": [["K", "2a", 0, 0, 0], ["K", "4g", 0, 0.3293, 0], ["Ba", "4h", 0, 0.1671, 0.5], ["Np", "2d", 0, 0.5, 0.5], ["S", "4i", 0.2882, 0, 0.71], ["S", "8j", 0.2163, 0.356, 0.7153]], "relaxed_in": "r²SCAN+rVV10", "starting_structure": "a calculated one from the Alexandria database"}, "values": {"refractive_index_at_long_wavelengths": 2.15, "electronic_permittivity": 4.61, "refractive_index_at_589_nm": 2.4, "refractive_index_at_589_nm_by_polarisation": {"perpendicular to the ab plane": 2.31, "along b": 2.4, "along a": 2.5}, "birefringence_at_long_wavelengths": 0.112, "birefringence_at_589_nm": 0.186, "abbe_number": null, "onset_of_direct_absorption_at_1_per_μm_eV": 2.18, "onset_above_band_gap_eV": 0.43, "onset_of_direct_absorption_at_10_per_μm_eV": 2.63, "direct_absorption_at_589_nm_per_μm": 0.16, "efficiency_of_an_ideal_solar_cell_0.5_μm_thick_by_direct_absorption_percent": 16.2}, "ground_state": {"method": "r²SCAN+rVV10", "program": "dft", "energy_above_hull_meV_per_atom": 31, "magnetic_order": "antiferromagnetic", "kind_of_order_is_decided_in_this_method": false}, "notes_on_the_results": {"notes": ["Every transition is moved up by 0.94 eV, which makes the least direct gap 1.75 eV, as in HSE06. That is also its band gap.", "The transition across r²SCAN+rVV10's least direct gap is forbidden or nearly so: its Kane energy 2|p|²/m is under 0.01 eV. No transition at that point up to 3.0 eV higher has a mean Kane energy of 1 eV.", "Direct absorption that is under 1 per μm, but can still matter in a thick piece, begins at the least direct gap of 1.75 eV.", "The polarisations' onsets lie close together: their spread, from where one reaches 1 per μm to where all do, is 0.06 eV.", "Up to 9 eV, the mean ε₂, smoothed by 0.1 eV, has peaks of 2.4 at 2.7 eV, 4.1 at 4.1 eV, 3.2 at 4.5 eV and 3.9 at 6.0 eV.", "Light of 589 nm lies above the direct gap, so the index there is the real part of a complex one, which we haven't tested and which can change fast with the wavelength. The mean index rises by 0.2195 from 656 to 486 nm, for an Abbe number of 6.4, which doesn't count, since the crystal absorbs at or near those wavelengths.", "Sunlight (AM1.5G) offers 21.0 mA/cm² above the band gap of 1.75 eV, of which a film 500 nm thick on a mirror, with no reflection at its front, absorbs 12.2. With only the radiative loss of a perfect absorber with that gap, a film's efficiency would be 16.2%. That is as uncertain as the absorption near the edge.", "The shift exceeds the gap that it corrects, so the strength of the absorption near the edge is uncertain. Where that absorption is strong, the index is uncertain too, even at long wavelengths. In a magnet one shift for all transitions is crude, and those within an ion's own shell, which colour many such crystals, are missing. With Np, spin–orbit coupling could lower the edge by anything from almost nothing to about 1.2 eV, and no value from this spectrum is corrected for that. If p, d or f levels of Np form a band edge, spin–orbit coupling mixes them, which can brighten a weak or forbidden transition, though not one that parity forbids. r²SCAN+rVV10 misplaces the f levels of Np, so the transitions from or to them are unreliable.", "The remaining notes are on the crystal's structure and ground state.", "The magnetic order is undecided, since the lowest states are too close to rank with confidence. The spins lie 7.6 Å or more apart and hardly couple, so they would be paramagnetic at all but the lowest temperatures.", "The gap depends on the order: in r²SCAN+rVV10 and on the same k-points, another state, with a net moment of 2.0 μB per formula unit, has a gap that is 0.14 eV narrower."]}, "run_times": {"this_property": ["HSE06 single point with band energies, 2 runs (24 atoms, 12 k-points, bands at 6 k-points, spin-polarised): 15 to 46 min each on 32 vCPUs (Intel Xeon).", "PBEsol+U single point, with its SCF unconverged (24 atoms, 4 k-points, spin-polarised): 58 s on 4 vCPUs (Intel Xeon).", "PBEsol+U single point, 2 runs (24 atoms, 4 k-points, spin-polarised): 21 s to 3.5 min each on 4 vCPUs (Intel Xeon).", "PBEsol+U search for the lowest filling of the orbitals (24 atoms, 4 k-points, spin-polarised, light settings): 7.3 min on 4 vCPUs (Intel Xeon).", "r²SCAN+rVV10 single point with independent-particle optics, 2 runs (24 atoms, 75 k-points, spin-polarised): 2.6 min (1 k-point for the optics, 82 empty bands) and 33 min (170 empty bands, k·p interpolation between the k-points) on 16 vCPUs (AMD EPYC).", "Together these used 43 vCPU-hours."]}}